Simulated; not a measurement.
{"formula": "FeP2O7", "space_group": "P2_1/m", "property": "lattice thermal conductivity", "of": {"temperature_K": 300}, "method": {"name": "the phonons' Boltzmann equation by relaxation times, with three-phonon and isotope scattering but none by electrons or spins, and wave-like tunnelling between branches, on forces from r²SCAN+U", "program": "The DFT code and phono3py 4.13, with our own scripts for the force constants", "known_error": "In our tests near 300 K, some in PBEsol, crystals that were too anharmonic for this method or had imaginary modes came out at 0.3 to 4 times the measured value."}, "notes": ["The crystal is taken as perfectly ordered, and any mixing of its elements on one kind of site, as in a solid solution, would usually lower the conductivity, and greatly if their masses differ widely.", "The forces are those of the ferromagnetic state that was calculated, at 0 K. Heat that the spins carry is left out, and so is their scattering of phonons. That scattering would lower the lattice's part, above all where the spins are disordered. In r²SCAN+U the crystal has no gap, or one of under 0.1 eV. Heat that electrons carry, which is most of a good metal's, is left out, and so is their scattering of phonons. In our test, InAs, InSb and black phosphorus, whose calculated gaps are under 0.1 eV, came within 13% of their measured conductivities. Cu, TiC and θ-TaN came within 15% of the lattice's part in published calculations that have that scattering, but W was 4 times as high. Al was about 2 to 3.5 times as high as published even without it. TiN, HfN, TaC and NbC, which were checked for their high values, were 4 to 9 times as high as published lattice parts.", "An element's sites are numbered in the order in which the structure lists them.", "The supercells' electrons are smeared by 0.2 eV, which weakens any anomaly that comes from the Fermi surface.", "Wavevectors q are in the reciprocal axes of the conventional cell.", "The remaining notes are on the crystal's structure and ground state.", "r²SCAN+U can choose the wrong magnetic order, or give one to a crystal that really has none."], "caution": "Some of these results are doubtful; see the notes after them.", "values": {"conductivity_W_per_m_K": null}, "structure": {"cell": {"a": 6.749, "b": 5.28, "c": 8.37, "beta": 108.99}, "sites": [["Fe", "2e", 0.2041, 0.25, 0.2724], ["P", "2e", 0.1178, 0.25, 0.8408], ["P", "2e", 0.4456, 0.25, 0.6833], ["O", "2e", 0.1371, 0.25, 0.0244], ["O", "2e", 0.2618, 0.25, 0.5215], ["O", "2e", 0.3526, 0.25, 0.8364], ["O", "4f", 0.0126, 0.0138, 0.7485], ["O", "4f", 0.4205, 0.5152, 0.2941]], "relaxed_in": "r²SCAN+U (U = 2.5 eV on Fe)", "starting_structure": "a calculated one from the Alexandria database"}, "ground_state": {"method": "r²SCAN+U", "program": "dft", "energy_above_hull_meV_per_atom": 105, "magnetic_order": "ferromagnetic", "kind_of_order_is_decided_in_this_method": false}, "notes_on_the_results": {"notes": ["The conductivity isn't settled, since the fitted force constants give imaginary phonons, among them one of 13i cm⁻¹ at q = (1/4, 0, −1/6) (in the Brillouin zone of P2_1/m), moving the atoms mostly along b, with 69% of its kinetic energy on O (38% on O5 and 15% on O4), 18% on P (10% on P2) and 14% on Fe, so the crystal may be unstable at 0 K in this method, though the error from the fit or the k-points can be as large in a soft mode.", "With the imaginary modes simply left out, phono3py gives 1.6 W/(m K) at 300 K, as a mean over directions, with principal values from 1.2 to 2.1. That is by relaxation times and tunnelling, and without four-phonon scattering. It may be far off, and counts as no value. In our test in DFT, five real crystals with modes of up to 110i cm⁻¹ came out at 0.3 to 1.9 times their measured conductivities.", "A separate calculation of its harmonic spectrum, by frozen waves, found no imaginary mode at its own wavevectors.", "The remaining notes are on the crystal's structure and ground state.", "Another structure of this formula, one from the Materials Project in space group P2_1/c, lies 8 meV per atom below the crystal.", "The magnetic order is undecided, since the lowest states are too close to rank with confidence.", "The crystal comes out as a metal with its U, which suits insulators: a U favours moments, and an order of charges or orbitals that would open a gap can be missed."]}, "run_times": {"this_property": ["Drawing of randomly displaced supercells: 2 s on 4 vCPUs (AMD EPYC).", "r²SCAN+U single point, 74 runs (spin-polarised): from 32 s (60 atoms, 18 k-points) to 3.8 min (100 atoms, 36 k-points) on 16 vCPUs (AMD EPYC), summing to 1.7 h.", "phono3py, harmonic phonons, after a fit of force constants to given forces (20 atoms, 315 q-points): 2.0 min on 16 vCPUs (AMD EPYC).", "phono3py, phonon Boltzmann transport by relaxation times with three-phonon scattering, after a fit of force constants to given forces (20 atoms, 315 q-points): 3.9 min on 16 vCPUs (AMD EPYC).", "Together these used 28 vCPU-hours."]}}